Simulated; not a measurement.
{"formula": "BaCu2Se2", "space_group": "Pnma", "property": "point defect", "of": {"defect": "F on Se's site", "site": ["Se", "4c", 0.341, 0.25, 0.4608]}, "method": {"name": "HSE06 supercell at one k-point, with the atoms held where r²SCAN left them after a search in PBEsol, and corrected for its size", "program": "VASP 6.6.1, with our DFT code for the band gap and the permittivities, and pydefect 0.10.1 for the correction"}, "notes": ["Only the nearest neighbours are listed, so longer bonds may be left out.", "The remaining notes are on the crystal's structure and ground state.", "r²SCAN puts Cu's and Ag's filled d levels too high, so such a compound's gap is typically 0.6 to 1.1 eV too narrow, and can close."], "structure": {"cell": {"a": 9.576, "b": 4.198, "c": 10.783}, "sites": [["Ba", "4c", 0.2414, 0.25, 0.1772], ["Cu", "4c", 0.0555, 0.25, 0.8885], ["Cu", "4c", 0.0783, 0.25, 0.4572], ["Se", "4c", 0.341, 0.25, 0.4608], ["Se", "4c", 0.4788, 0.25, 0.8309]], "relaxed_in": "r²SCAN", "starting_structure": "a measured one from the Crystallography Open Database"}, "values": {"host_band_gap_eV": 1.69, "stable_charges": [1, -1], "transition_levels": [{"charges": "+1/-1", "above_valence_band_eV": 1.45, "below_conduction_band_eV": 0.24}]}, "ground_state": {"method": "r²SCAN", "program": "our DFT code", "energy_above_hull_meV_per_atom": 1, "magnetic_order": "none"}, "notes_on_the_results": {"notes": ["Charges from +1 to −1 were calculated, in a supercell of 60 atoms whose images lie 9.6 Å apart. There, at one mean-value k-point, away from Γ, VASP relaxed 13 defect structures with PBEsol, and then, with r²SCAN, the best at each charge that the defect held. A relaxation stops, often at its first step in the second functional, once it is predicted to gain under 4 meV more in the first or 8 meV in the second, and that gain is counted. One that runs out of steps may have up to 50 meV left. The size correction (after Kumagai and Oba) uses a static permittivity of 15.8 to 17.5 by axis. Of two sites it is on the one that is lowest at a charge of +1, by 0.48 eV in PBEsol. Its other charges were started only there, and on another site its levels may differ.", "VASP then ran HSE06 on three of the defect's structures and on the perfect cell, with the atoms held. Those are the states that were stable in r²SCAN or might become so, and the hybrid hasn't tested any other charge. The valence-band top is the perfect cell's highest level, moved by r²SCAN's step from its k-point to the true top, and the gap of 1.7 eV is HSE06's by our DFT code.", "As the Fermi level rises through the gap, the defect's charge goes from +1 to −1. (+1/−1) lies 1.45 eV above the valence-band top and 0.24 eV below the conduction-band bottom. It takes more than one electron at once (negative U), and there the charge 0 lies 0.18 eV higher.", "Counting from the valence-band top, the study from r²SCAN's energies, in the same gap, has (+1/−1) at 1.31 eV.", "At a charge of +1, it has 1 Cu at 2.22 Å and 2 Ba at 2.63 Å, where Se had 4 Cu at 2.45 to 2.62 Å and 3 Ba at 3.20 to 3.24 Å (of which 1 Ba is now 3.46 Å away and 3 Cu are now 3.23 to 3.41 Å away), and lies 0.8 Å off the site. At a charge of −1, it has 2 Cu at 2.17 to 2.29 Å and 2 Ba at 2.51 Å, where Se had 4 Cu at 2.45 to 2.62 Å and 3 Ba at 3.20 to 3.24 Å (of which 1 Ba is now 3.77 Å away and 2 Cu are now 3.44 Å away), and lies 1.3 Å off the site, and one Cu atom has moved 1.8 Å towards the defect's site.", "The remaining notes are on the crystal's structure and ground state.", "An estimate puts this formula's other structure higher. It rests on a stored DFT result in our DFT code's r²SCAN+D3, shifted by a fit to the scale of our DFT code's r²SCAN. Only the shift depends on a structure that a learned potential relaxed."], "on_the_method": {"known_error": "Twenty donors' levels were 0.13 eV from measured ones on average, but the eight deeper than 0.1 eV were 0.3 off and the worst 1.2."}}, "run_times": {"this_property": ["Our DFT code, r²SCAN single point (20 atoms, 24 k-points): 17 s on 4 vCPUs (AMD EPYC).", "Our DFT code, HSE06 single point (20 atoms, 63 k-points): 2.5 min on 32 vCPUs (AMD EPYC).", "Our DFT code, r²SCAN single point with band energies (20 atoms, 63 k-points, bands at 4 k-points): 33 s on 4 vCPUs (AMD EPYC).", "Our DFT code, r²SCAN DFPT Γ-point phonons, permittivity and Born charges with their ground state (20 atoms, 60 k-points, 220-point k-mesh for the density and further k-points of its own for the field's response): 11 min on 16 vCPUs (AMD EPYC).", "pydefect, finite-size charge corrections, 14 runs: 2 to 3 s each on 4 vCPUs (Intel Xeon), summing to 29 s.", "Its runs, timed or not, include those on the perfect crystal, and the semilocal search for the defect's structures."]}}